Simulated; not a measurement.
{"material": "amorphous In₆₁Ga₂₁Zn₁₀Sn₈ oxide", "family": "amorphous oxide semiconductors", "design": {"base": "In", "second": "Ga", "second_percent": 21, "third": "Sn", "third_percent": 8, "fourth": "Zn", "fourth_percent": 10}, "nominal_atomic_percent": {"Ga": 8.43, "In": 24.5, "O": 59.84, "Sn": 3.21, "Zn": 4.02}, "method": "One cell of this glass, which learned potentials quenched from the melt and DFT then relaxed. One cell's values scatter about the glass's. Springs kept the hot anions from pairing. So fast a quench leaves more disorder than a real glass has, and the composition may really crystallise or unmix. VASP then calculated the cells in r²SCAN+rVV10 at one k-point, without spin. A cell counts as relaxed if no force is over 0.15 eV/Å. A learned potential proposes how the ions follow a strain or a field, and directions in which it slides are pinned. That can leave one cell's modulus a fifth too high. The moduli are Voigt's averages, an upper bound. Neighbours are counted within 1.32 times the cation's usual distance to its three nearest anions, and their means are over the cations. The mean bond length averages each kind of bond's median. The formation energy is from the elements' crystals and molecules, whose runs had their own cutoff and k-meshes, with no correction. The electrons' responses are plain r²SCAN's. ε∞ is from our DFT code, by perturbation theory on a 3×3×3 mesh, with the cells as VASP had relaxed them. The ions' part of κ is VASP's, with Born charges from a finite field at one k-point. The spectrum is VASP's, of independent electrons on a 3×3×3 mesh, with the empty bands raised by HSE06's shift. Tauc's line is fitted where α is 30,000 to 200,000 per cm, and no gap is given where it ends well below the cells' lowest transitions. The index is at 633 nm, from our DFT code's ε∞, with that spectrum's dispersion.", "check_against_measurements": {"summary": "Against measurements on dense films and bulk glasses of oxides and oxynitrides, this method's mean error, and its root-mean-square error in a change, were: density 1% low and 5% (45 cases); Young's modulus 18% low and 21% (29 cases); index 1% high and 3% (34 cases); dielectric constant κ 3% low and 37% (76 cases); Tauc gap 13% low and 23% (31 cases, and 1 with no value). Over amorphous materials of all sorts, they were 1% high and 2% for 50 bond lengths, and 1% high and 13% for 53 coordination numbers. No formation energy or thermal conductivity was compared. Those cases had ε∞ from VASP's finite field at one k-point, so the index and κ with our DFT code's ε∞ haven't been compared with measurements.", "properties": {"density": {"bar": "met", "least_change_taken_as_resolved": "12%"}, "Young's modulus": {"bar": "missed, with an error in a change of 21% (23% among films), against a bar of 11% and 64% for predicting no change", "least_change_taken_as_resolved": "26%"}, "refractive index": {"bar": "missed, with an error in a change of 4.1% among films, against a bar of 3.5% and 19% for predicting no change", "least_change_taken_as_resolved": "7%"}, "dielectric constant κ": {"bar": "missed, with an error in a change of 37% (45% among films), against a bar of 15% and 90% for predicting no change", "least_change_taken_as_resolved": "57%"}, "mean bond length": {"bar": "missed, with an error in a change of 2.7% among films, against a bar of 2% and 22% for predicting no change", "least_change_taken_as_resolved": "4%"}, "mean coordination number": {"bar": "missed, with an error in a change of 13% (15% among films), against a bar of 10% and 69% for predicting no change", "least_change_taken_as_resolved": "17%"}}}, "atoms_in_the_cell": {"Ga": 8, "In": 24, "O": 58, "Sn": 3, "Zn": 4}, "density_g_per_cm3": 6.387, "youngs_modulus_gpa": 111.388, "mean_coordination": 5.282, "mean_bond_length_angstrom": 2.097, "formation_energy_ev_per_atom": -1.807, "static_dielectric_constant": 13.027, "refractive_index": 2.116, "bulk_modulus_gpa": 96.979, "shear_modulus_gpa": 42.561, "electronic_dielectric_constant": 4.239, "hse06_gap_between_levels_at_gamma_ev": 2.454, "failures": [], "structure_from_the_learned_potential": {"cubic_cell_side_angstrom": 10.86, "positions_angstrom": {"Ga": [[7.127, 1.709, 10.14], [1.161, 9.263, 3.861], [0.578, 6.29, 9.769], [1.225, 9.176, 8.452], [1.401, 6.317, 3.11], [2.413, 4.248, 4.999], [10.852, 4.718, 7.333], [6.846, 7.053, 1.35]], "In": [[7.317, 3.748, 1.71], [1.413, 3.291, 0.653], [1.877, 6.955, 6.326], [3.953, 5.775, 1.735], [4.136, 9.597, 6.895], [5.25, 8.311, 9.925], [10.022, 1.244, 1.379], [8.951, 9.39, 2.923], [4.448, 2.56, 1.036], [3.354, 1.29, 4.642], [9.119, 9.215, 10.251], [8.263, 3.214, 7.015], [9.54, 3.843, 9.895], [8.27, 6.654, 7.654], [6.088, 5.059, 9.622], [3.692, 0.336, 9.663], [5.015, 2.455, 7.132], [9.036, 5.93, 4.461], [7.267, 10.588, 7.911], [9.59, 9.266, 6.305], [6.514, 7.851, 4.312], [7.786, 1.188, 4.525], [5.94, 0.04, 2.039], [1.689, 8.619, 0.494]], "O": [[1.725, 7.694, 9.521], [5.21, 6.426, 0.078], [10.492, 5.928, 3.022], [1.514, 5.002, 8.556], [3.674, 9.413, 10.858], [8.445, 0.415, 9.511], [6.825, 1.855, 2.804], [3.701, 2.201, 8.68], [10.049, 5.989, 8.591], [1.949, 7.676, 4.284], [0.847, 5.177, 5.748], [4.782, 4.608, 7.985], [5.194, 4.084, 2.443], [0.071, 4.931, 0.201], [10.383, 7.653, 0.196], [9.082, 5.089, 6.369], [1.688, 2.512, 5.254], [4.157, 3.249, 5.11], [0.018, 2.121, 10.408], [8.488, 2.538, 0.464], [7.86, 4.494, 8.736], [6.799, 1.896, 8.237], [6.212, 5.745, 5.447], [3.475, 7.651, 7.609], [7.721, 4.494, 3.596], [5.678, 0.787, 0.146], [4.035, 0.951, 2.675], [7.052, 8.521, 0.201], [6.913, 9.872, 3.475], [6.247, 6.901, 8.352], [8.135, 7.427, 2.808], [3.251, 4.217, 0.27], [6.646, 2.757, 5.7], [10.59, 0.271, 6.868], [9.316, 2.434, 5.348], [5.396, 9.973, 8.592], [4.636, 0.584, 6.068], [5.483, 7.007, 2.641], [0.495, 8.306, 7.014], [1.22, 9.819, 2.088], [1.666, 10.838, 4.645], [2.452, 4.804, 3.208], [10.307, 8.867, 4.347], [5.21, 8.228, 5.799], [8.288, 7.57, 5.65], [2.575, 10.345, 8.066], [6.084, 3.307, 10.773], [10.166, 3.068, 7.996], [3.404, 5.676, 5.717], [7.876, 5.57, 0.722], [0.209, 10.097, 9.683], [2.185, 6.877, 1.529], [9.006, 10.354, 1.152], [2.78, 1.493, 0.325], [7.885, 10.559, 5.98], [0.858, 2.081, 2.273], [8.556, 8.766, 8.213], [9.686, 0.588, 3.563]], "Sn": [[0.077, 1.292, 5.148], [5.879, 4.106, 4.378], [4.89, 6.406, 6.839]], "Zn": [[10.506, 0.98, 8.779], [2.178, 0.606, 1.937], [9.671, 6.249, 1.31], [3.079, 4.019, 8.979]]}}, "structure_relaxed_by_dft": {"cubic_cell_side_angstrom": 10.81, "positions_angstrom": {"Ga": [[7.063, 1.801, 10.012], [1.206, 9.209, 3.903], [0.825, 6.032, 9.55], [1.124, 9.184, 8.403], [1.363, 6.273, 3.105], [2.419, 4.218, 4.965], [10.806, 4.617, 7.174], [6.732, 7.042, 1.408]], "In": [[7.284, 3.749, 1.685], [1.447, 3.31, 0.739], [1.9, 6.927, 6.308], [3.91, 5.742, 1.756], [4.063, 9.554, 6.86], [5.073, 8.253, 9.857], [9.91, 1.353, 1.429], [9.175, 9.163, 2.676], [4.503, 2.423, 1.163], [3.347, 1.281, 4.626], [9.053, 9.325, 10.211], [8.203, 3.15, 6.9], [9.54, 3.874, 9.795], [8.256, 6.578, 7.642], [6.101, 5.071, 9.621], [3.647, 0.347, 9.633], [4.99, 2.449, 7.049], [8.98, 5.919, 4.416], [7.189, 10.522, 7.862], [9.52, 9.199, 6.24], [6.519, 7.944, 4.326], [7.72, 1.04, 4.375], [6.513, 10.587, 1.601], [1.57, 8.631, 0.563]], "O": [[1.465, 7.695, 9.559], [5.172, 6.429, 0.125], [10.422, 5.821, 2.966], [1.635, 4.866, 8.35], [3.522, 9.358, 10.769], [8.395, 0.473, 9.414], [6.91, 1.744, 2.561], [3.684, 2.138, 8.579], [10.071, 5.867, 8.552], [2.017, 7.614, 4.267], [0.853, 5.185, 5.634], [4.808, 4.574, 7.977], [5.189, 4.065, 2.456], [0.127, 5.01, 0.176], [10.06, 8.109, 0.846], [9.067, 5.021, 6.301], [1.658, 2.496, 5.273], [4.133, 3.253, 5.107], [0.045, 2.189, 10.39], [8.457, 2.632, 0.371], [7.826, 4.474, 8.647], [6.77, 1.915, 8.122], [6.258, 5.688, 5.528], [3.473, 7.579, 7.708], [7.699, 4.46, 3.567], [5.649, 0.787, 0.032], [3.957, 1.019, 2.695], [6.788, 8.673, 0.394], [7.068, 9.824, 3.422], [6.234, 6.899, 8.376], [8.051, 7.335, 2.846], [3.259, 4.215, 0.272], [6.606, 2.671, 5.561], [10.536, 0.219, 6.864], [9.239, 2.338, 5.262], [5.331, 9.909, 8.554], [4.642, 0.557, 6.038], [5.41, 6.948, 2.744], [0.465, 8.223, 6.984], [1.159, 9.85, 2.154], [1.705, 10.731, 4.774], [2.438, 4.753, 3.156], [10.3, 8.69, 4.32], [5.16, 8.178, 5.802], [8.245, 7.522, 5.686], [2.519, 10.29, 8.03], [6.013, 3.314, 10.73], [10.128, 2.998, 7.908], [3.423, 5.663, 5.695], [7.8, 5.62, 0.653], [0.189, 10.114, 9.702], [2.137, 6.869, 1.519], [8.685, 10.521, 1.146], [2.76, 1.529, 0.332], [7.821, 10.466, 5.952], [0.802, 2.138, 2.326], [8.527, 8.693, 8.253], [9.728, 0.469, 3.53]], "Sn": [[0.08, 1.24, 5.13], [5.858, 4.136, 4.377], [4.891, 6.367, 6.855]], "Zn": [[10.466, 1.048, 8.734], [2.166, 0.645, 1.961], [9.628, 6.253, 1.247], [3.184, 3.929, 9.033]]}}, "run_times": ["r²SCAN response to a field in our DFT code, 4 runs (97 to 102 atoms): 28 to 33 s each on one H100."]}